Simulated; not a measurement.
{"formula": "PuO2Cl2", "space_group": "Pnma", "property": "refractive index and optical absorption", "method": {"name": "r²SCAN by independent particles, moved to HSE06's gap, without excitons, local fields, phonons or spin–orbit coupling", "program": "dft", "known_error": "We have no test on magnets, and in our tests on 54 other crystals with direct gaps over 1.2 eV, it missed the refractive index measured below the gap by 3% on average."}, "notes": ["In a magnet one shift for all transitions is crude, and those within an ion's own shell, which colour many such crystals, are missing. With Pu, spin–orbit coupling could lower the edge by anything from almost nothing to about 1.2 eV, and no value from this spectrum is corrected for that. If p, d or f levels of Pu form a band edge, spin–orbit coupling mixes them, which can brighten a weak or forbidden transition, though not one that parity forbids. r²SCAN misplaces the f levels of Pu, so the transitions from or to them are unreliable.", "Spin–orbit coupling, which is left out, splits a partly filled f shell, and may change the gap and this spectrum markedly.", "The onsets share the error of HSE06's gap. We have no test on such magnets, and in our tests on four magnetic dioxides of actinides HSE06 missed the measured gap by 0.3 eV on average.", "Coordinates of k are in the reciprocal axes of the conventional cell.", "The remaining notes are on the crystal's structure and ground state.", "A partly filled 5f shell has several states in r²SCAN, and a calculation can end in one that is up to 0.1 eV per atom above the lowest, with another gap and another ranking of the magnetic orders.", "r²SCAN puts the filled 5f levels of plutonium too high and the empty ones too low, so the real gap may be much wider than r²SCAN's, as it was by 1.5 to 2 eV in our tests of three dioxides.", "r²SCAN can choose the wrong magnetic order, or give one to a crystal that really has none."], "caution": "The crystal's structure or ground state is in some doubt; see the notes after the results.", "structure": {"cell": {"a": 5.814, "b": 8.433, "c": 8.815}, "sites": [["Pu", "4c", 0.0507, 0.25, 0.0643], ["Cl", "8d", 0.2007, 0.553, 0.1178], ["O", "4c", 0.2619, 0.25, 0.9291], ["O", "4c", 0.3385, 0.25, 0.2923]], "relaxed_in": "r²SCAN", "starting_structure": "a guess, made by putting other elements into another crystal's structure, and relaxing or resizing it with learned potentials"}, "values": {"refractive_index_at_long_wavelengths": 2.05, "electronic_permittivity": 4.21, "refractive_index_at_589_nm": 2.27, "refractive_index_at_589_nm_by_polarisation": {"along a": 2.1, "along b": 2.53, "along c": 2.14}, "birefringence_at_long_wavelengths": 0.188, "birefringence_at_589_nm": 0.425, "abbe_number": null, "onset_of_direct_absorption_at_1_per_μm_eV": 2.48, "onset_above_band_gap_eV": 0.04, "onset_of_direct_absorption_at_10_per_μm_eV": 2.57, "direct_absorption_at_589_nm_per_μm": 0, "efficiency_of_an_ideal_solar_cell_0.5_μm_thick_by_direct_absorption_percent": 12.9}, "ground_state": {"method": "r²SCAN", "program": "dft", "energy_above_hull_meV_per_atom": 0, "magnetic_order": "ferromagnetic"}, "notes_on_the_results": {"notes": ["Every transition is moved up by 1.06 eV, which makes the least direct gap 2.44 eV, as in HSE06. That is also its band gap.", "The transition across r²SCAN's least direct gap, at a point near k = (0.4, 0, 0), is weak: its Kane energy 2|p|²/m is 0.04 eV, as a mean over polarisations (0.00 along a, 0.09 along b and 0.03 along c). That is summed over the 4 transitions within about 0.03 eV of the lowest. No transition at that point up to 3.0 eV higher has a mean Kane energy of 1 eV.", "The polarisations' onsets lie close together: their spread, from where one reaches 1 per μm to where all do, is 0.05 eV.", "Up to 9 eV, the mean ε₂, smoothed by 0.1 eV, has 5 peaks, of which the lowest in energy and the most prominent are 3.3 at 3.0 eV, 2.0 at 4.3 eV, 2.6 at 7.4 eV and 2.7 at 8.6 eV.", "The mean index rises by 0.6612 from 656 to 486 nm, for an Abbe number of 1.9, which doesn't count, since the crystal absorbs at or near those wavelengths.", "Sunlight (AM1.5G) offers 7.0 mA/cm² above the band gap of 2.44 eV, of which a film 500 nm thick on a mirror, with no reflection at its front, absorbs 6.6. With only the radiative loss of a perfect absorber with that gap, a film's efficiency would be 12.9%.", "The remaining notes are on the crystal's structure and ground state.", "The ground state's moments on plutonium are the spins alone, without the orbital moments that spin–orbit coupling brings. The real moments on plutonium, and their order, may be quite different, or they may vanish."]}, "run_times": {"this_property": ["HSE06 single point with band energies, 2 runs (20 atoms, 16 k-points, bands at 1 k-point, spin-polarised): 6.1 to 9.0 min each on 16 vCPUs (Intel Xeon).", "PBEsol+U single point, 3 runs (20 atoms, 8 k-points, spin-polarised): 42 s to 2.3 min each on 4 vCPUs (Intel Xeon), summing to 4.1 min.", "PBEsol+U search for the lowest filling of the orbitals (20 atoms, 8 k-points, spin-polarised, light settings): 4.6 min on 4 vCPUs (Intel Xeon).", "r²SCAN single point with independent-particle optics, 2 runs (20 atoms, 120 k-points, spin-polarised): 1.9 min (1 k-point for the optics, 77 empty bands) and 13 min (130 empty bands, k·p interpolation between the k-points) on 16 vCPUs (Intel Xeon).", "Together these used 8.7 vCPU-hours."]}}